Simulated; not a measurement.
{"formula": "Zr6NbIn5", "space_group": "Cmmm", "property": "orbital make-up of the electronic states", "method": {"name": "r²SCAN, with Löwdin's projections of the states", "program": "our DFT code", "known_error": "In our tests on 61 crystals, our DFT code and VASP agreed within 0.05 eV on a centre and 1 point on a share nine times in ten, but another choice of orbitals often changes a share by 10 to 60% of itself, and typically moves a centre by 0.1 eV, or by 0.3 for an early metal's d and 0.7 for a metal's p."}, "notes": ["Our DFT code projects the states on free atoms' orbitals, made orthogonal by Löwdin's method, and our own script averages over energy, so counts and shares are approximate.", "A shell's centre is the mean energy of the middle 80% of its filled states, over all its element's atoms, and its marks are the means around their 10% and 90% points. Its count includes its share of the bonds, so a formally empty shell has one too.", "Energies are from the Fermi level, and states are counted down to −17 eV. A shell may have gaps between its marks, so its centre is a mean and needn't be a level. Weight in a distant band can pull a mark far out, and the centre too.", "Densities of states are of both spins, and are converged to about 5%, except beside narrow peaks and in dips. Those at the Fermi level are averaged over about 0.1 eV, so beside a steep edge they take in its tail.", "The rest of the states lies in shells that aren't named, such as most elements' outer s, or in no orbital, as between the atoms. Most metals' empty p shells aren't projected on, so their neighbours' counts and shares take in part of that weight.", "These states are calculated without spin–orbit coupling, which would split In 5p."], "structure": {"cell": {"a": 4.506, "b": 13.87, "c": 8.351}, "sites": [["Zr", "4k", 0, 0, 0.2416], ["Zr", "8n", 0, 0.3343, 0.2417], ["Nb", "2b", 0.5, 0, 0], ["In", "2c", 0.5, 0, 0.5], ["In", "4i", 0, 0.1603, 0], ["In", "4j", 0, 0.1686, 0.5]], "relaxed_in": "r²SCAN", "starting_structure": "a calculated one from the Alexandria database"}, "values": {"filled_shells": {"Zr 4d": {"electrons_per_atom": 3.1, "centre_eV": -1.55, "lower_mark_eV": -4.5, "upper_mark_eV": -0.3}, "Nb 4d": {"electrons_per_atom": 4.3, "centre_eV": -1.33, "lower_mark_eV": -3.2, "upper_mark_eV": -0.4}, "In 5s": {"electrons_per_atom": 1.1, "centre_eV": -6.13, "lower_mark_eV": -7.9, "upper_mark_eV": -3.3}, "In 5p": {"electrons_per_atom": 2.3, "centre_eV": -2.53, "lower_mark_eV": -5.9, "upper_mark_eV": -0.7}}, "states_at_the_fermi_level_per_eV_per_atom": 0.64, "mean_states_per_eV_per_atom_in_ranges_from_the_fermi_level": {"−1.5 to 0 eV": 0.91, "−0.3 to 0 eV": 0.7, "0 to 0.3 eV": 0.76, "0 to 1.5 eV": 0.63}, "shares_at_the_fermi_level_percent": {"Zr 4d": 70, "In 5p": 14, "Nb 4d": 10, "In 5s": 1, "the rest": 6}, "states_at_the_fermi_level_per_eV_per_atom_of_its_element": {"Zr 4d": 0.89, "Nb 4d": 0.75, "In 5s": 0.014, "In 5p": 0.21}}, "ground_state": {"method": "r²SCAN", "program": "our DFT code", "energy_above_hull_meV_per_atom": 32, "magnetic_order": "none"}, "notes_on_the_results": {"notes": ["Within 1.5 eV of the Fermi level the density of states, per eV and atom and averaged over about 0.1 eV, is highest (1.11) at −0.95 eV. It stays above half of that from −2.73 to +0.47 eV, which reaches beyond those 1.5 eV. Within 1.5 eV of the Fermi level it is lowest (0.46) at +0.70 eV."]}, "run_times": {"this_property": ["Our DFT code, r²SCAN single point with density of states (12 atoms, 320 k-points, 1,800-point k-mesh for the density of states): 43 s on 16 vCPUs (AMD EPYC)."]}}